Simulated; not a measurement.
{"formula": "K3Mo10O30", "space_group": "C2/m", "property": "relaxed structure and ground state", "method": {"name": "revPBE+D3", "program": "dft", "in_general": "The crystal is relaxed with density functional theory in a plane-wave PAW code, using revPBE+D3, with spin. That is revPBE, a GGA functional, with the D3(BJ) correction for dispersion forces. DFT starts from a learned potential's guess (PET-MAD or PET-OMat) where that lies near the starting structure, and from the starting structure too where the guess goes far. A few collinear magnetic orders are tried wherever a moment survives, and the relaxation keeps the starting symmetry unless such an order lowers it. All this is at 0 K, for perfectly ordered crystals, without zero-point energy, spin–orbit coupling or a Hubbard U."}, "structure": {"cell": {"a": 18.584, "b": 7.556, "c": 10.097, "beta": 118.88}, "sites": [["K", "2a", 0, 0, 0], ["K", "4i", 0.3155, 0, 0.7784], ["Mo", "4i", 0.2742, 0, 0.328], ["Mo", "8j", 0.0788, 0.2451, 0.4555], ["Mo", "8j", 0.138, 0.2511, 0.8463], ["O", "4e", 0.25, 0.25, 0], ["O", "4i", 0.0798, 0, 0.4879], ["O", "4i", 0.1418, 0, 0.8308], ["O", "4i", 0.1814, 0, 0.1658], ["O", "4i", 0.2511, 0, 0.4734], ["O", "4i", 0.3448, 0, 0.1891], ["O", "4i", 0.4145, 0, 0.5104], ["O", "8j", 0.038, 0.2526, 0.6471], ["O", "8j", 0.089, 0.2818, 0.9497], ["O", "8j", 0.0989, 0.2459, 0.308], ["O", "8j", 0.1853, 0.2577, 0.6582]], "relaxed_in": "revPBE+D3", "starting_structure": "a measured one from the Crystallography Open Database", "before_relaxation": {"space_group": "C2/m", "cell": {"a": 18.255, "b": 7.564, "c": 9.894, "beta": 117.6}, "sites": [["K", "2a", 0, 0, 0], ["K", "4i", 0.3118, 0, 0.7803], ["Mo", "4i", 0.2741, 0, 0.3264], ["Mo", "8j", 0.0795, 0.2446, 0.4572], ["Mo", "8j", 0.1385, 0.2501, 0.8463], ["O", "4e", 0.25, 0.25, 0], ["O", "4i", 0.0801, 0, 0.4891], ["O", "4i", 0.1412, 0, 0.8305], ["O", "4i", 0.1809, 0, 0.1633], ["O", "4i", 0.2502, 0, 0.474], ["O", "4i", 0.3437, 0, 0.187], ["O", "4i", 0.4109, 0, 0.5067], ["O", "8j", 0.0379, 0.254, 0.6459], ["O", "8j", 0.0884, 0.2821, 0.9508], ["O", "8j", 0.1014, 0.2444, 0.3085], ["O", "8j", 0.1853, 0.2578, 0.661]]}}, "values": {"volume_Å3_per_atom": 14.44, "density_g_per_cm3": 4.16, "formation_energy_eV_per_atom": -1.877, "band_gap_eV": 0.0, "magnetic_order": "none"}, "measured": ["Measured at an unlisted temperature: a = 18.255 Å, b = 7.564 Å, c = 9.894 Å and β = 117.60° (Zeitschrift für Kristallographie 149, 127, 1979; COD 8103530). The relaxed volume is 2.5% larger. In the measured cell, the relaxed fractional coordinates put every atom within 0.08 Å of its measured place."], "notes_on_the_results": {"notes": ["Relaxed K₃Mo₁₀O₃₀: space group C2/m, 43 atoms in the primitive cell, 14.44 Å³ per atom, 4.16 g/cm³", "Neighbours: K1 has 10 O (4 at 2.89, 2 at 2.95 and 4 at 3.31 Å) [2 more O at 3.77 Å]. K2 has 7 O (1 at 2.71, 4 at 2.88 and 2 at 2.95 Å) [3 more O at 3.51 to 3.56 Å]. Mo1 has 6 O (2 at 1.71 to 1.72, 2 at 1.96 and 2 at 2.34 to 2.36 Å, the nearest two 105° apart) [MoO₆ octahedron, uneven bonds, angles 73 to 105°]. Mo2 and Mo3 have 6 O (5 at 1.70 to 2.05 and 1 at 2.40 to 2.45 Å) [MoO₆ octahedron, uneven bonds, angles 72 to 111°]. O1, O2 and O3 have 2 Mo at 1.88 to 1.91 Å (160 to 180° apart). O4 and O5 have 1 Mo at 1.71 to 1.72 Å and 1 K at 2.71 to 2.95 Å. O6, O7 and O8 have 3 Mo (2 at 1.90 to 1.97 and 1 at 2.34 to 2.40 Å, the nearest two 145 to 162° apart). O9 has 1 Mo at 1.70 Å and 2 K at 2.89 and 2.95 Å. O10 has 1 Mo at 1.70 Å and 2 K at 2.88 and 3.31 Å. O11 has 3 Mo (1 at 1.96, 1 at 2.05 and 1 at 2.45 Å, the nearest two 105° apart) and 1 K at 2.88 Å. The shortest Mo–Mo distance is 3.19 Å and K–Mo 3.93 Å.", "Formation energy: −1.877 eV per atom, from bcc K (space group Im-3m), bcc Mo (space group Im-3m) and O₂ molecules.", "Magnetism: no moments. No lower state came from starting with parallel or opposed spins.", "Band gap (revPBE+D3): none, so it is a metal. Its Fermi level lies about 1.2 eV above a gap of about 0.7 eV, with 3 electrons between them for every 43 atoms. The density of states at the Fermi level, averaged over about 0.1 eV, is 0.09 per eV per atom."]}, "run_times": {"this_calculation": ["The learned potential PET-MAD, first guess at the structure, which DFT may not use (43 atoms): 21 s on 4 vCPUs (AMD EPYC).", "revPBE+D3 single point, 16 runs: from 9 s (43 atoms, 50 k-points, light settings) to 2.4 min (43 atoms, 36 k-points, spin-polarised, light settings) on 16 vCPUs, summing to 12 min.", "revPBE+D3 relaxation (43 atoms, 72 k-points, 7 steps): 63 s on 16 vCPUs (Intel Xeon).", "revPBE+D3 single point with band energies (43 atoms, 100 k-points, bands at 112 k-points): 91 s on 16 vCPUs (Intel Xeon).", "s-dftd3, D3 dispersion energies at several volumes (43 atoms): 1 s on 4 vCPUs (AMD EPYC).", "Together these used 3.9 vCPU-hours."]}}